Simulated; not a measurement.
{"title": "BH₃(g) → BH₂* + H*, at the two atoms of one dimer (bare Si and bare Ge) on Si₀.₇₅Ge₀.₂₅(001)-2×1, strained to the lattice of Si (−1.0%)", "sort": "dissociative adsorption", "process": "epitaxy on Si₀.₇₅Ge₀.₂₅ from the vapour, or its doping, pretreatment or contamination", "equation": "BH₃(g) → BH₂* + H*", "surface": "Si₀.₇₅Ge₀.₂₅(001)-2×1, strained to the lattice of Si (−1.0%): rows of dimers, eight to a cell. It is clean. The site is the two atoms of one dimer (Si and Ge), which are bare. In the equation, * marks a group on the surface.", "molecules": ["borane"], "series": [{"series": "dissociative adsorption, as the crystal changes (reaction: BH₃(g) → BH₂* + H*; face: (001)-2×1; cover of the other sites: none; strain: that of growth on Si; at the two atoms of one dimer (bare Si and bare Ge))", "what_changes": "the crystal", "here": "Si₀.₇₅Ge₀.₂₅"}, {"series": "dissociative adsorption, as the site's atoms change (reaction: BH₃(g) → BH₂* + H*; crystal: Si₀.₇₅Ge₀.₂₅; face: (001)-2×1; cover of the other sites: none; site: the two atoms of one dimer; strain: that of growth on Si)", "what_changes": "the site's atoms", "here": "at the two atoms of one dimer (bare Si and bare Ge)"}, {"series": "dissociative adsorption, as the reaction changes (crystal: Si₀.₇₅Ge₀.₂₅; face: (001)-2×1; cover of the other sites: none; strain: that of growth on Si; at the two atoms of one dimer (bare Si and bare Ge))", "what_changes": "the reaction", "here": "BH₃(g) → BH₂* + H*"}], "method": {"slab": "The slab has 7 atomic layers, and was built, before its strain, at the weighted mean of the r²SCAN+rVV10 lattice constants of Si and Ge. Its atoms are in one fixed random arrangement, apart from the site's, and other arrangements would give other values. Its lowest two layers are held, as is the underside's ending of H. The top's reconstruction and cover were chosen, and weren't tested against others. For this record DFT relaxed all but the 64 held atoms of the slab's 144 (Ge₂₈Si₈₄H₃₂), in a periodic cell of 15.37 by 15.37 Å at 90° (2.36 nm²) that is 25 Å high.", "dft": "Plane-wave PAW DFT in our DFT code, with a cutoff of 510 eV (around which the plane waves fade out), the single k-point (0.25, 0.25), Gaussian smearing of 0.02 eV and a dipole correction. Each gas is one molecule in a box, at the same cutoff. Structures were converged on r²SCAN+rVV10's own forces, to 0.03 eV/Å unless a doubt says otherwise, by our optimiser, in which a learned potential only chooses the next point. Each energy is then a single point with a search for lower electronic states, magnetic ones included. The values in HSE06-D3(BJ), rev-vdW-DF2 and RPBE are such single points on r²SCAN+rVV10's structures, and not those methods' own minima or saddles. RPBE has no dispersion term, so can put a state that dispersion binds, as it does a large adsorbed molecule, far too high.", "search": "Paths were searched with the potential PET-MAD (PET-MAD-S 1.6, learned from r²SCAN without spin), with D3(BJ) added. From 2 choices of reacting atoms it relaxed 203 poses with the bonds half made, tried to climb from 22 of them to saddles, and drove the bonds from 20 other starts, and found 20 paths, repeats included. The choices were of these sorts: BH₂ goes to the Si atom and H to the Ge atom; BH₂ goes to the Ge atom and H to the Si atom. Some of those tries were on this slab with its other bare atoms of group IV capped by H, since the potential can let them catch the fragments. A saddle from there was only a first guess on the bare slab. 5 of the lowest paths were then tried in DFT. The record gives one that runs downhill from the gas if there is one, and otherwise the lowest, preferring those without side reactions. Each saddle has a negative curvature in DFT, and was followed down on both sides. A lower path, or another reaction altogether, may exist. Any barrier between the gas and the path's start wasn't searched for in DFT.", "zero_point_terms": "They are harmonic, from the vibrations of 10 atoms at and around the reacting bonds, with all the others held. Each is for r²SCAN+rVV10's own states, and needn't suit a method whose value is between others.", "warnings": "The optimiser's points go through the program's interface for dynamics, which can warn of a trajectory's energy whenever the search jumps to an unrelated structure. A real change of electronic state at a given structure shows against its single point, and is then listed as a doubt."}, "known_errors": ["This sort of step missed our check against measurements. Against 3 measured activation energies of hydrides' and HCl's sticking on Si(001) and Ge(001), with zero-point terms added and the lowest of our mechanisms for each, r²SCAN+rVV10 was off by 0.33 eV on average (98% of their mean size), and too low in each. On the same structures the error was 0.26 eV (77%) in HSE06-D3(BJ), 0.21 eV (62%) in rev-vdW-DF2, 0.19 eV (57%) in RPBE. An apparent activation energy of sticking is only a rough measure of the saddle's energy from the gas.", "In 94 random steps of this kind, a second search with two to four times the tries found a path more than 0.1 eV lower, or one with no barrier, in 6, where barriers averaged 1.0 eV. Six slower ones hadn't ended, and neither search can find a mechanism that wasn't among its routes.", "On our structures, mostly of non-metals, VASP's single points repeated 133 of r²SCAN+rVV10's barriers to 0.008 eV on average (1% of their mean size), and 159 reaction energies to 0.012 eV (1%). A finer k-mesh moved such values by under 0.01 eV on average (under 1%), and by 0.17 eV at most.", "Energies are electronic ones, extrapolated to no smearing, with no zero-point, thermal or entropy terms and no spin–orbit coupling. They hold for this slab and coverage, and the slab's size wasn't varied for this case."], "doubts": ["Some of these results are doubtful; see the notes after them."], "reacting_bonds": {"site_and_mechanism": "BH₂ goes to the Ge atom and H to the Si atom", "bonds_to_form": ["B145–Ge12", "H146–Si11"], "bonds_to_break": ["B145–H146"]}, "outcome": "One saddle was found on the path.", "values": [{"quantity": "barrier", "definition": "The energy of the saddle less that of the path's start.", "eV": {"r²SCAN+rVV10": 0.13, "HSE06-D3(BJ)": 0.14, "rev-vdW-DF2": 0.14, "RPBE": 0.15}, "agreement": "The slab's 3 methods with dispersion span 0.01 eV, or 8% of r²SCAN+rVV10's value.", "zero_point_term_to_add_eV": {"r²SCAN+rVV10": -0.05}}, {"quantity": "saddle's energy from the gas", "definition": "The energy of the saddle less that of the reactants apart. It's negative where the saddle lies below the gas's level.", "eV": {"r²SCAN+rVV10": -1.71, "HSE06-D3(BJ)": -1.66, "rev-vdW-DF2": -1.44, "RPBE": -1.11}, "agreement": "The slab's 3 methods with dispersion agree on the sign, and span 0.27 eV, or 16% of r²SCAN+rVV10's value. RPBE, without dispersion, has the same sign as r²SCAN+rVV10.", "zero_point_term_to_add_eV": {"r²SCAN+rVV10": 0.06}}, {"quantity": "reverse barrier", "definition": "The energy of the saddle less that of the path's end.", "eV": {"r²SCAN+rVV10": 0.12, "HSE06-D3(BJ)": 0.13, "rev-vdW-DF2": 0.16, "RPBE": 0.1}, "agreement": "The slab's 3 methods with dispersion span 0.04 eV, or 33% of r²SCAN+rVV10's value.", "zero_point_term_to_add_eV": {"r²SCAN+rVV10": -0.02}}, {"quantity": "adsorption energy", "definition": "The energy of the path's start less that of the reactants apart. It's negative where the gas binds. In that state Ge12–B145 formed already, though none of the step's bonds has parted. Only places near the reacting sites were searched.", "eV": {"r²SCAN+rVV10": -1.84, "HSE06-D3(BJ)": -1.8, "rev-vdW-DF2": -1.58, "RPBE": -1.26}, "agreement": "The slab's 3 methods with dispersion agree on the sign, and span 0.26 eV, or 14% of r²SCAN+rVV10's value. RPBE, without dispersion, has the same sign as r²SCAN+rVV10.", "zero_point_term_to_add_eV": {"r²SCAN+rVV10": 0.11}}, {"quantity": "reaction energy", "definition": "The energy of the path's end less that of the reactants apart. It's negative where the step releases energy. The product is the minimum in which this path ends, and may not be the lowest.", "eV": {"r²SCAN+rVV10": -1.83, "HSE06-D3(BJ)": -1.79, "rev-vdW-DF2": -1.6, "RPBE": -1.21}, "agreement": "The slab's 3 methods with dispersion agree on the sign, and span 0.23 eV, or 13% of r²SCAN+rVV10's value. RPBE, without dispersion, has the same sign as r²SCAN+rVV10.", "zero_point_term_to_add_eV": {"r²SCAN+rVV10": 0.07}}, {"quantity": "reaction energy to the lowest product found", "definition": "The same equation's energy, to the lowest product of a separate search over sites and conformers, which a learned potential proposed and DFT relaxed. No path to that product was calculated. This case's series take this value. Its route or site, before it relaxed: BH₂ goes to the Ge atom and H to the Si atom. In it Si11 is bonded to H146, Si27, Ge23 and Ge12; Ge12 is bonded to B145, Si24, Si11 and Si28; B145 is bonded to H147, H148, Ge12, Si28 and Si16; H146 is bonded to Si11.", "eV": {"r²SCAN+rVV10": -2.12, "HSE06-D3(BJ)": -2.03, "rev-vdW-DF2": -1.85, "RPBE": -1.45}, "agreement": "The slab's 3 methods with dispersion agree on the sign, and span 0.27 eV, or 13% of r²SCAN+rVV10's value. RPBE, without dispersion, has the same sign as r²SCAN+rVV10."}], "rate_constants": {"about": "log₁₀ of rates in s⁻¹ over one saddle at one site, by harmonic transition-state theory. Each takes its method's energies, and r²SCAN+rVV10's quantum vibrations of the atoms that the zero-point terms cover, with those under 50 cm⁻¹ raised to that. The spread is that of the methods with dispersion. It isn't the whole error, since tunnelling, other paths, anharmonic motion and the other atoms' entropy are left out. None is given where a barrier is too low for the theory, or from a molecule that the method binds by under 3kT. They haven't been checked against measurements, and aren't rates of growth or etching.", "tables": [{"of": "Backwards from the path's end over the saddle.", "rates": [{"celsius": 400, "log10_per_second": {"r²SCAN+rVV10": 12.2, "HSE06-D3(BJ)": 12.1, "rev-vdW-DF2": 11.8, "RPBE": null}, "spread_in_decades": 0.4}, {"celsius": 600, "log10_per_second": {"r²SCAN+rVV10": null, "HSE06-D3(BJ)": 12.3, "rev-vdW-DF2": 12.1, "RPBE": null}}, {"celsius": 800, "log10_per_second": {"r²SCAN+rVV10": null, "HSE06-D3(BJ)": null, "rev-vdW-DF2": 12.3, "RPBE": null}}, {"celsius": 1000, "log10_per_second": {"r²SCAN+rVV10": null, "HSE06-D3(BJ)": null, "rev-vdW-DF2": 12.4, "RPBE": null}}]}]}, "notes": ["HSE06-D3(BJ)'s values are less sure, since the program warned of the surface before the step, the path's start, the saddle and the path's end (dispersion reference change)."], "states": {"about": "All of these are r²SCAN+rVV10's, unless a key names another method. An atom's number is its place in the cell, and a bonded neighbour is any atom within about 1.3 times the sum of the covalent radii, which at a saddle can be a mere contact. Energies count from the surface before the step, with any arriving gas far away. An imaginary wavenumber is from DFT's curvature along a direction that the optimiser's model gave, so its size is a lower limit. Stiff vibrations are the harmonic ones above 1300 cm⁻¹, of the atoms around the reacting bonds alone. Bader's charges are left out where their basins were doubtful, and on a slab with covalent bonds between like atoms, where their signs can mislead. Löwdin's are on another scale, and are too positive by the electrons that their orbitals miss, as their mean shows. A slab's gap and edges are those of the whole thin slab at its k-points, surface states and underside included, so they aren't the material's own. Those points omit Γ, so they can overstate even the slab's gap, and serve only to compare states. Where a molecule has no bound empty level, its LUMO is a state of its box. The dipole is the whole cell's, and is positive where its positive end is on top.", "in_order": [{"state": "the surface before the step", "is": "a minimum", "bonded_neighbours_Å": {"Si11": "Si27 2.32, Ge23 2.35, Ge12 2.43", "Ge12": "Si11 2.43, Si28 2.46, Si24 2.47"}, "loewdin_charges_e": {"Si11": 0.28, "Ge12": -0.16, "mean of all atoms": 0.04}, "gap_eV": {"r²SCAN+rVV10": 0.7, "HSE06-D3(BJ)": 1.08}, "band_edges_from_the_vacuum_eV": {"r²SCAN+rVV10": {"highest_filled": -5.33, "lowest_empty": -4.63}, "HSE06-D3(BJ)": {"highest_filled": -5.48, "lowest_empty": -4.4}}, "dipole_e_Å": -0.25}, {"state": "the arriving gas", "is": "a molecule of BH₃", "lengths_Å": {"B145–H146": 1.19}, "stiff_vibrations_per_cm": [2560, 2691, 2692], "bonded_neighbours_Å": {"B145": "H147 1.19, H148 1.19, H146 1.19", "H146": "B145 1.19"}, "loewdin_charges_e": {"B145": 0.02, "H146": 0.06, "mean of all atoms": 0.05}, "homo_lumo_gap_eV": {"r²SCAN+rVV10": 6.27, "HSE06-D3(BJ)": 7.17}}, {"state": "the path's start", "is": "a minimum", "energy_eV": -1.84, "lengths_Å": {"B145–Ge12": 2.11, "H146–Si11": 1.61, "B145–H146": 1.39}, "stiff_vibrations_per_cm": [1427, 1698, 2545, 2647], "bonded_neighbours_Å": {"Si11": "H146 1.61, B145 2.24, Si27 2.33, Ge23 2.38, Ge12 2.48", "Ge12": "B145 2.11, Si28 2.39, Si24 2.40, Si11 2.48", "B145": "H147 1.19, H148 1.19, H146 1.39, Ge12 2.11, Si11 2.24", "H146": "B145 1.39, Si11 1.61"}, "loewdin_charges_e": {"Si11": 0.35, "Ge12": 0.05, "B145": -0.44, "H146": 0.1, "mean of all atoms": 0.04}, "gap_eV": {"r²SCAN+rVV10": 0.74, "HSE06-D3(BJ)": 1.12}, "dipole_e_Å": -0.31, "other_bonds_since_the_reactants": "Si11–B145 formed"}, {"state": "the saddle", "is": "a saddle", "energy_eV": -1.71, "lengths_Å": {"B145–Ge12": 2.01, "H146–Si11": 1.52, "B145–H146": 1.98}, "angles_deg": {"H146–B145–Ge12": 108, "B145–H146–Si11": 87}, "imaginary_wavenumber_per_cm": 281, "stiff_vibrations_per_cm": [2058, 2574, 2684], "bonded_neighbours_Å": {"Si11": "H146 1.52, Si27 2.34, Ge23 2.38, Ge12 2.55, B145 2.43", "Ge12": "B145 2.01, Si28 2.39, Si24 2.39, Si11 2.55", "B145": "H147 1.19, H148 1.19, Ge12 2.01, Si11 2.43", "H146": "Si11 1.52"}, "loewdin_charges_e": {"Si11": 0.25, "Ge12": 0.1, "B145": -0.32, "H146": 0.02, "mean of all atoms": 0.04}, "gap_eV": {"r²SCAN+rVV10": 0.74, "HSE06-D3(BJ)": 1.12}, "dipole_e_Å": -0.29}, {"state": "the path's end", "is": "a minimum", "energy_eV": -1.83, "lengths_Å": {"B145–Ge12": 1.98, "H146–Si11": 1.5, "B145–H146": 2.84}, "stiff_vibrations_per_cm": [2111, 2496, 2584], "bonded_neighbours_Å": {"Si11": "H146 1.50, B145 2.10, Si27 2.34, Ge23 2.38", "Ge12": "B145 1.98, Si24 2.38, Si28 2.38", "B145": "H148 1.20, H147 1.20, Ge12 1.98, Si11 2.10", "H146": "Si11 1.50"}, "loewdin_charges_e": {"Si11": 0.36, "Ge12": 0.38, "B145": -0.62, "H146": -0.05, "mean of all atoms": 0.04}, "gap_eV": {"r²SCAN+rVV10": 0.71, "HSE06-D3(BJ)": 1.09}, "dipole_e_Å": -0.39, "other_bonds_since_the_reactants": "Si11–B145 formed, and Si11–Ge12 parted"}]}, "structures": {"about": "Positions in Å of the reacting groups and the atoms that hold them, with the vacuum along +z. The slab is periodic in its plane, so two bonded atoms may be printed a cell apart. The minima and saddles are r²SCAN+rVV10's.", "the path's start": "Si11 8.54 7.74 14.92; Ge12 10.99 7.68 15.29; Ge23 7.82 5.66 14.01; Si24 11.42 5.76 13.93; Si27 7.87 9.75 13.96; Si28 11.42 9.59 13.91; B145 9.61 7.73 16.89; H146 8.28 7.76 16.51; H147 9.68 8.77 17.46; H148 9.62 6.68 17.47", "the saddle": "Si11 8.40 7.74 15.08; Ge12 10.94 7.68 15.23; Ge23 7.83 5.69 14.01; Si24 11.42 5.75 13.92; Si27 7.87 9.73 13.96; Si28 11.42 9.60 13.90; B145 9.93 7.72 16.96; H146 7.99 7.76 16.54; H147 9.80 8.78 17.49; H148 9.75 6.69 17.52", "the path's end": "Si11 7.93 7.76 15.33; Ge12 10.96 7.67 15.20; Ge23 7.78 5.77 14.03; Si24 11.47 5.73 13.91; Si27 7.81 9.66 13.98; Si28 11.48 9.60 13.90; B145 9.58 7.71 16.62; H146 6.76 7.77 16.26; H147 9.52 8.77 17.20; H148 9.46 6.68 17.22"}, "notes_on_the_results": {"doubts": ["The program warned of the lowest product in HSE06-D3(BJ) (dispersion reference change).", "By the path's end, Si11–Ge12 parted too. The equation doesn't show that, and the energies include it."]}, "run_times": ["relaxations with the learned potential PET-MAD and D3(BJ) (144 atoms): 68 s on 8 vCPUs (Intel Xeon).", "r²SCAN+rVV10 relaxation in our DFT code, with the learned potential PET-MAD choosing the steps, 6 runs (144 to 148 atoms): 75 to 299 s each on 16 vCPUs (AMD EPYC).", "r²SCAN+rVV10 single point in our DFT code, with a search for lower electronic states, 9 runs (144 to 148 atoms): 207 to 426 s each on 16 vCPUs (AMD EPYC, AMD EPYC 9755, Intel Xeon).", "search for the step's paths with the learned potential PET-MAD and D3(BJ), 2 runs (148 to 162 atoms): 2,797 to 5,398 s each on 16 vCPUs (AMD EPYC).", "r²SCAN+rVV10 relaxation of a molecule in our DFT code, with the learned potential PET-MAD choosing the steps (4 atoms): 18 s on 8 vCPUs (AMD EPYC).", "r²SCAN+rVV10 single point of a molecule in our DFT code, with a search for lower electronic states (4 atoms): 20 s on 8 vCPUs (AMD EPYC).", "r²SCAN+rVV10 search for saddles and their ends in our DFT code, with the learned potential PET-MAD choosing the steps (148 atoms): 2,295 s on 16 vCPUs (AMD EPYC).", "search for the lowest product with the learned potential PET-MAD and D3(BJ) (148 atoms): 524 s on 16 vCPUs (AMD EPYC).", "rev-vdW-DF2 single point in our DFT code, with a search for lower electronic states, 2 runs (144 to 148 atoms): 108 to 184 s each on 16 vCPUs (AMD EPYC, AMD EPYC 9755).", "RPBE single point in our DFT code, with a search for lower electronic states, 2 runs (144 to 148 atoms): 105 to 151 s each on 16 vCPUs (AMD EPYC, AMD EPYC 9755).", "HSE06-D3(BJ) single point in our DFT code, with a search for lower electronic states (148 atoms): 32 s on one H100.", "rev-vdW-DF2 single point of a molecule in our DFT code, with a search for lower electronic states (4 atoms): 9 s on 8 vCPUs (AMD EPYC).", "RPBE single point of a molecule in our DFT code, with a search for lower electronic states (4 atoms): 6 s on 8 vCPUs (AMD EPYC).", "HSE06-D3(BJ) single point of a molecule in our DFT code, with a search for lower electronic states (4 atoms): 12 s on 8 vCPUs (AMD EPYC).", "HSE06-D3(BJ) single point in our DFT code, with a search for lower electronic states (144 atoms): 26 s on one H200.", "rev-vdW-DF2 single points on 3 structures in our DFT code, with a search for lower electronic states (148 atoms): 340 s on 16 vCPUs (AMD EPYC).", "RPBE single points on 3 structures in our DFT code, with a search for lower electronic states (148 atoms): 271 s on 16 vCPUs (AMD EPYC).", "HSE06-D3(BJ) single points on 3 structures in our DFT code, with a search for lower electronic states (148 atoms): 83 s on one H200.", "r²SCAN+rVV10 force constants by finite differences in our DFT code, 4 runs (144 to 148 atoms): 808 to 1,099 s each on 16 vCPUs (AMD EPYC).", "r²SCAN+rVV10 force constants by finite differences in our DFT code (4 atoms): 39 s on 8 vCPUs (AMD EPYC)."]}